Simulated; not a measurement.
{"formula": "LaTaO4", "space_group": "P2_1/c", "property": "a calculation that gave no result", "of": {"calculation": "a search for hops corrected by DFT", "settings": {"ion": "La", "by": "vacancy", "directions": 1}}, "method": {"name": "a search for hops corrected by DFT, for the crystal as relaxed in r²SCAN", "program": "UPET 0.3.1, and the DFT code"}, "notes": ["The remaining notes are on the crystal's structure and ground state.", "In a wide-gap oxide of Ti, V, Nb, Ta, Mo or W, the gap in r²SCAN is typically 0 to 15% below the measured edge of absorption, by our tests."], "structure": {"cell": {"a": 7.67, "b": 5.576, "c": 7.822, "beta": 101.4}, "sites": [["La", "4e", 0.1552, 0.2275, 0.4027], ["Ta", "4e", 0.3329, 0.7344, 0.197], ["O", "4e", 0.1183, 0.5171, 0.1686], ["O", "4e", 0.1649, -0.01, 0.1368], ["O", "4e", 0.332, 0.6662, 0.9479], ["O", "4e", 0.4474, 0.083, 0.7894]], "relaxed_in": "r²SCAN", "starting_structure": "a measured one from the Crystallography Open Database"}, "ground_state": {"method": "r²SCAN", "program": "dft", "energy_above_hull_meV_per_atom": 0, "magnetic_order": "none"}, "notes_on_the_results": {"notes": ["No barrier is given for La by vacancies, since DFT didn't settle the vacancy in 10 steps from the learned potential's structure. The search ran in the learned potential PET-MAD, in a supercell of 48 atoms that repeats every 9.5 Å, with the crystal's lattice held. The vacancy is made by removing La³⁺, against a uniform background charge. A real vacancy may take a lower charge than that. As the potential relaxes it in this supercell, without DFT, the vacancy can rest in several forms. The lowest turned up only along one of the paths, and is on a single site (1 atom of O has moved 1.4 Å). Another, which is 1.13 eV higher, is on a single site. In r²SCAN, the plain vacancy is the lowest, and the form that turned up along a path is 0.16 eV higher. As DFT relaxed the form that turned up along a path, an atom moved 0.9 Å, so its energy may be another form's. Energies are counted from the vacancy's lowest form, and the potential's values, in the same supercell, are in brackets. Those values and all of the potential's other figures below come from structures that the potential relaxed and DFT didn't. The potential's figures are counted from its own lowest form, which it puts 1.13 eV below the one that is lowest in r²SCAN. The hops calculated in r²SCAN are one of 4.32 Å, with its saddle at 2.60 eV (3.63); one of 3.98 Å, at 2.74 eV (3.75). DFT's steps broke off before they had settled the form that is 0.16 eV higher, so that energy is only the last step's, and is no result. The potential's own energies, on structures that it relaxed and DFT didn't, give 3.75 eV in this supercell. Taken as they stand, DFT's give a path along b at 2.74 eV. That figure comes from a run that broke down, so it is no result. The potential's own figures are also in doubt, since the vacancy's forms shift against each other by 4.97 eV between supercells of 48 and 288 atoms. Within one search, any second potential only recalculates the energies, with no atom moved, and its figures aren't given here."]}, "run_times": {"this_calculation": ["The learned potential PET-MAD, relaxations and nudged elastic bands for a vacancy's hops, then single points of the smaller cell in PET-OMat (47 atoms, at least 5 paths, minima and saddles relaxed again with 287 atoms): 13 min on 16 vCPUs (AMD EPYC).", "The learned potential PET-MAD, finite-difference Hessian to precondition DFT's steps, 4 runs (47 atoms): 37 to 44 s each on 4 vCPUs (AMD EPYC), summing to 2.8 min.", "r²SCAN single point, 21 runs (47 atoms, 1 k-point, charged cell): 10 to 15 s each on 4 vCPUs (AMD EPYC), summing to 4.4 min.", "Together these used 4.0 vCPU-hours."]}}